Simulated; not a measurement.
{"formula": "HfP2S6", "space_group": "R3", "property": "electric field gradients and quadrupole couplings", "method": {"name": "r²SCAN+rVV10", "program": "dft", "known_error": "In our tests on 74 crystals, 83 quadrupole couplings of various elements lay typically 10% from the measured ones, and within 25% four times in five, though small ones can be far off."}, "notes": ["The gradients are for atoms at rest. Vzz is the tensor's principal value of largest size. A coupling is the size of eQVzz/h, for the isotope's tabulated quadrupole moment Q (Stone, IAEA, INDC(NDS)-0833, 2021). A site's number counts its element's sites in the structure's order.", "Spin–orbit coupling is left out, which can move the gradients at and beside Hf. In our tests it moved some heavy elements' by next to nothing, and Bi's in Bi₂Se₃ by over half.", "The remaining notes are on the crystal's structure and ground state.", "The gap in r²SCAN+rVV10 is typically 20 to 30% too narrow, by our tests."], "values": {"sites": {"Hf": {"Vzz_1e21_V_per_m2": -11.5, "asymmetry": 0.0, "isotope": "177Hf", "quadrupole_coupling_size_MHz": 935, "highest_NQR_line_MHz": 200}, "P1": {"Vzz_1e21_V_per_m2": -0.43, "asymmetry": 0.0}, "P2": {"Vzz_1e21_V_per_m2": -0.41, "asymmetry": 0.0}, "S1": {"Vzz_1e21_V_per_m2": 17.6, "asymmetry": 0.23, "Vzz_axis": "towards a neighbouring P", "isotope": "33S", "quadrupole_coupling_size_MHz": 29.5, "highest_NQR_line_MHz": 14.9}, "S2": {"Vzz_1e21_V_per_m2": 17.6, "asymmetry": 0.22, "Vzz_axis": "towards a neighbouring P", "isotope": "33S", "quadrupole_coupling_size_MHz": 29.6, "highest_NQR_line_MHz": 14.9}}}, "structure": {"cell": {"a": 6.117, "c": 19.374}, "sites": [["Hf", "3a", 0, 0, 0], ["P", "3a", 0, 0, 0.2765], ["P", "3a", 0, 0, 0.3893], ["S", "9b", -0.001, 0.3611, 0.751], ["S", "9b", 0.0008, 0.636, 0.5816]], "relaxed_in": "r²SCAN+rVV10", "starting_structure": "a calculated one from the Alexandria database"}, "ground_state": {"method": "r²SCAN+rVV10", "program": "dft", "energy_above_hull_meV_per_atom": 0, "magnetic_order": "none"}, "notes_on_the_results": {"notes": ["By Löwdin's projections, S1's p orbital along the axis of Vzz holds 1.16 electrons, and the two across it 1.67 each on average; S2's p orbital along the axis of Vzz holds 1.16 electrons, and the two across it 1.67 each on average. These counts move charge from anions to cations, so they compare only between sites with like neighbours, and to about 0.03 electron. In our tests such counts followed large changes of a gradient, but not always those of about 10%."]}, "run_times": {"this_property": ["r²SCAN+rVV10 single point with electric field gradients (9 atoms, 200 k-points): 25 s on 4 vCPUs (AMD EPYC).", "r²SCAN+rVV10 single point (9 atoms, 200 k-points): 30 s on 4 vCPUs (AMD EPYC).", "Together these used 3.7 vCPU-minutes."]}}